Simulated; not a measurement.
{"formula": "Sr4InSnN2", "space_group": "Amm2", "property": "optical response and colour of a metal", "method": {"name": "r²SCAN+rVV10", "program": "dft", "known_error": "In our tests on 21 metals, its reflectance near 633 nm missed the measured one by 4 percentage points in the median, but by 19 to 28 in copper, TiN and AuAl₂, and in an earlier test by 38 in VN."}, "notes": ["The spectrum is that of independent particles, without local fields or spin–orbit coupling. The free electrons' damping isn't calculated, but taken as 0.1 eV. The transitions between bands are smeared by 0.1 eV, and their lifetimes, which would smooth peaks and dips, are left out.", "A reflectance is a flat surface's at normal incidence, and the colour is that of its mirror reflection in daylight. They and ε are means over polarisations. The film is free-standing and has that mean ε, and the sunlight is AM1.5G. The sphere is far smaller than the wavelength, and a value for a range is a mean over photon energy.", "The lowest plasmon is taken as the first energy at which ε₁ rises through zero with an ε₂ under 2, or under 5 if that zero is sharp. The strongest peak of energy loss can lie far higher."], "values": {"unscreened_plasma_energy_of_free_electrons_eV": 2.87, "least_unscreened_plasma_energy_over_polarisations_eV": 0.36, "polarisation_of_plasmon_and_onset": "along b", "lowest_plasmon_eV": 7.47, "interband_onset_eV": null, "reflectance_percent": {"450 nm": 40, "550 nm": 37, "633 nm": 45, "650 nm": 45}, "permittivity_at_633_nm": {"ε1": 6.4, "ε2": 7.0}, "interband_ε2": {"0.5 eV": 29, "0.75 eV": 12, "1 eV": 10, "1.25 eV": 7.9, "1.5 eV": 6.6, "2 eV": 7.1, "3 eV": 9.6, "5 eV": 4.1}, "colour_CIELAB": {"L*": 69, "a*": 5, "b*": 0, "C*": 5}, "sunlight_absorbed_by_an_opaque_piece_percent": 54, "daylight_through_a_10_nm_film_percent": 41, "width_of_hyperbolic_range_eV": 1.56, "absorption_of_a_small_sphere_in_water_um2_per_um3": {"400 to 700 nm": 22, "700 to 1350 nm": 6.5}, "mean_interband_ε2_from_800_to_2500_nm": 11}, "structure": {"cell": {"a": 5.222, "b": 3.7, "c": 20.953}, "sites": [["Sr", "2a", 0, 0, 0], ["Sr", "2a", 0, 0, 0.1681], ["Sr", "2b", 0.5, 0, 0.3981], ["Sr", "2b", 0.5, 0, 0.5664], ["In", "2a", 0, 0, 0.8225], ["Sn", "2b", 0.5, 0, 0.7448], ["N", "2a", 0, 0, 0.5857], ["N", "2b", 0.5, 0, 0.9801]], "relaxed_in": "r²SCAN+rVV10", "starting_structure": "a calculated one from the Open Quantum Materials Database"}, "ground_state": {"method": "r²SCAN+rVV10", "program": "dft", "energy_above_hull_meV_per_atom": 53, "magnetic_order": "none"}, "notes_on_the_results": {"notes": ["The free electrons' plasma energy is 2.87 eV (2.0 along a, 4.5 along b and 0.4 along c). The plasmon is given for light polarised along b, where the crystal conducts best. That polarisation's ε₁ first rises through zero at 2.31 eV, but with an ε₂ of 3.2 that is too damped to count as a plasmon. With such a loss a zero counts only if its width is under a fifth of its energy, and this one's width is 0.89 eV. The lowest zero that is sharp, or has little loss, is the plasmon at 7.47 eV. By axis, the lowest plasmons are: 6.89 eV (a zero at 0.44 eV is too damped) along a, 7.47 eV (a zero at 2.31 eV is too damped) along b and none under 8 eV (a zero at 3.41 eV is too damped) along c.", "Up to 8 eV, the mean ε₂ of the transitions between bands has local peaks of 37 at 0.4 eV and 13 at 2.6 eV. For light polarised along b, the ε₂ of the transitions between bands is already over 1 at 0.3 eV, the lowest energy that is looked at, so no onset is given. A clear window, in which it stays under 1 just above the plasmon, is looked for only where the plasmon lies under 5 eV.", "At 633 nm, by axis, ε is 12 + 14i along a, −3.8 + 2.8i along b and 11 + 4.4i along c. Depending on the polarisation, it reflects 42% along a, 61% along b and 31% along c, a contrast of 31 points by the unrounded values.", "Between 0.5 and 5 eV, a small sphere of it in water absorbs with its most prominent peak at 2.00 eV, where its cross-section for each volume is 30 μm² per μm³ and ε is −3.2 + 2.7i for the polarisation that absorbs most. By 5 eV that cross-section has risen further, to 99. The sphere's plasmon needs ε₁ near −3.5 and a small ε₂.", "From 0.48 eV to 2.04 eV the crystal is hyperbolic: ε₁ is negative for one polarisation and positive for another, and in both larger in size than ε₂. The loss matters least at 0.67 eV, where ε is 6.3 + 8.3i along a, −64 + 33i along b and 17 + 9.0i along c. Its lower end is set by the negative ε₁, and just beyond it ε is −102 + 108i along b. Its upper end is set by the negative ε₁, and just beyond it ε is −2.5 + 2.7i along b."]}, "run_times": {"this_property": ["r²SCAN+rVV10 single point with independent-particle optics (8 atoms, 336 k-points, 168-point k-mesh for the optics, 117 bands, k·p interpolation between the k-points): 1.8 min on 4 vCPUs (AMD EPYC)."]}}